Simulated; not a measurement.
{"formula": "La2RhGe2", "space_group": "C2/m", "property": "relaxed structure and formation energy", "method": {"name": "r²SCAN", "program": "dft", "known_error": "On alloys and other crystals with few anions or none in our tests, it missed measured formation enthalpies by 0.05 eV per atom and volumes by 1.5% on average. Its competing phases and elements may have used any of our builds. Put on one zero, their energies agreed within 0.13 meV per atom in nine of ten, but about one magnetic run in fifty ended in another state."}, "notes": ["A learned potential took the relaxation's first steps, and DFT finished it. No distortion of lower symmetry was looked for, except any that an order of spins or orbitals brings, so the crystal may be unstable against one.", "The hull is built from a list of measured and predicted phases of these elements, in the same method. Most of those were relaxed by a learned potential and then loosely by DFT, which in a few left the potential's cell as it was.", "In our tests the cohesive energies of 22 transition metals missed by 0.4 eV per atom on average, and a compound carries its elements' errors in proportion.", "The states at the Fermi level are averaged over about 0.1 eV.", "A label such as La1 counts that element's sites, in the structure's order.", "The formation energy is relative to double hcp La, fcc Rh and diamond Ge."], "values": {"formation_energy_eV_per_atom": -0.934, "energy_above_hull_meV_per_atom": 50, "cohesive_energy_eV_per_atom": 5.15, "band_gap_eV": 0.0, "states_at_fermi_level_per_eV_per_atom": 0.7, "unenhanced_sommerfeld_coefficient_mJ_per_K2_per_mol_of_atoms": 1.64, "density_g_per_cm3": 7.33, "volume_Å3_per_atom": 23.83, "magnetic_order": "none", "dimensions_of_bonding": 3, "is_polar": false, "nearest_neighbours_Å": {"Rh–Ge": 2.52, "La–Rh": 3.1, "La–Ge": 3.13}, "neighbours": {"La1": "7 Ge at 3.13 to 3.51 Å, 4 Rh (1 at 3.21, 2 at 3.29 and 1 at 3.48 Å) and 4 La (1 at 3.60, 1 at 3.78 and 2 at 3.95 Å)", "La2": "2 Rh at 3.10 Å, 6 Ge at 3.14 to 3.38 Å and 6 La at 3.78 to 3.98 Å", "Rh": "4 Ge (2 at 2.52, 1 at 2.62 and 1 at 2.72 Å) and 6 La at 3.10 to 3.48 Å", "Ge1": "3 Rh (2 at 2.52 and 1 at 2.72 Å), 6 La at 3.13 to 3.51 Å and 3 Ge (2 at 3.39 and 1 at 3.48 Å)", "Ge2": "1 Rh at 2.62 Å, 1 Ge at 2.62 Å (Rh–Ge–Ge 112°) and 7 La (4 at 3.16, 2 at 3.29 and 1 at 3.38 Å)"}, "lowest_mixture_of_other_formulas": [{"formula": "La3Rh4Ge4", "space_group": "Immm", "share_of_atoms": 0.518, "formation_energy_eV_per_atom": -0.993, "structure_is_from": "the Materials Project"}, {"formula": "La4Ge3", "space_group": "I-43d", "share_of_atoms": 0.412, "formation_energy_eV_per_atom": -0.974, "structure_is_by_analogy": true}, {"formula": "La2RhGe3", "space_group": "P6/mmm", "share_of_atoms": 0.071, "formation_energy_eV_per_atom": -0.969, "structure_is_by_analogy": true}], "energy_above_that_mixture_meV_per_atom": 50}, "structure": {"cell": {"a": 11.316, "b": 4.382, "c": 10.751, "beta": 116.6}, "sites": [["La", "4i", 0.0088, 0, 0.337], ["La", "4i", 0.1925, 0, 0.1174], ["Rh", "4i", 0.276, 0, 0.6661], ["Ge", "4i", 0.3302, 0, 0.4439], ["Ge", "4i", 0.4912, 0, 0.1176]], "relaxed_in": "r²SCAN", "before_relaxation": {"source": "a guess, made by putting other elements into another crystal's structure, and relaxing or resizing it with learned potentials", "space_group": "C2/m", "cell": {"a": 10.994, "b": 4.438, "c": 10.864, "beta": 117.38}, "sites": [["La", "4i", 0.0026, 0, 0.3364], ["La", "4i", 0.187, 0, 0.1149], ["Rh", "4i", 0.2797, 0, 0.6582], ["Ge", "4i", 0.33, 0, 0.4419], ["Ge", "4i", 0.486, 0, 0.121]]}}, "notes_on_the_results": {"notes": ["Another structure of this formula, one from Alexandria in space group C2/m too but with its atoms arranged differently, lies 34 meV per atom below the crystal. That structure has a formation energy of −0.968 eV per atom and 24.3 Å³ per atom, and is listed with 10 atoms in its primitive cell. On its own mesh of k-points, that structure's gap is zero in r²SCAN.", "No lower state came from starting with parallel spins."]}, "run_times": {"relaxation_and_ground_state": ["The learned potential PET-MAD, first guess at the structure, which DFT may not use (10 atoms): 15 s on 4 vCPUs (AMD EPYC).", "r²SCAN single point, 2 runs (10 atoms): 13 s (144 k-points, light settings) and 18 s (48 k-points, spin-polarised) on 4 vCPUs (Intel Xeon).", "r²SCAN single point, 3 runs (10 atoms): from 11 s (144 k-points, spin-polarised, light settings) to 15 s (450 k-points) on 16 vCPUs, summing to 38 s.", "r²SCAN relaxation (10 atoms, 196 k-points, 7 steps): 18 s on 16 vCPUs (AMD EPYC).", "r²SCAN single point with band energies (10 atoms, 240 k-points, bands at 278 k-points): 25 s on 16 vCPUs (AMD EPYC).", "Together these used 25 vCPU-minutes."]}}